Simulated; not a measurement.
{"formula": "La2Fe5C4", "space_group": "Fmmm", "property": "Bader charges", "method": {"name": "r²SCAN, with Bader's analysis of the density", "program": "our DFT code", "known_error": "In our tests on over 100 crystals, our DFT code's and VASP's mean charges of an element differed by 0.01 e in the median, and by about 0.3 e at most, in perchlorates, where our DFT code's match a calculation with all the electrons."}, "notes": ["Sites are numbered by element in the order of the structure's list, and are given only where an element's atoms differ by 0.05 e or more.", "A Bader charge is not an oxidation state: in a salt it's usually smaller, and in an alloy it also counts how the atoms share the space.", "Our own script averages the atoms' charges, and gives any maximum of the density on a bond between two like atoms of a non-metal or metalloid to those atoms.", "Electrons between the atoms, as in an electride, count as an atom's unless the density has a maximum there.", "The remaining notes are on the crystal's structure and ground state.", "r²SCAN puts the magnetic metals Cr, Fe and Co too low in energy beside many of their compounds, so one that has been made can seem unstable, most of all where that element is among its competing phases.", "r²SCAN can give a metal moments that are too large, or that the real one lacks, and can choose the wrong order."], "values": {"mean_charges_e": {"La": 1.32, "Fe": 0.53, "C": -1.33}, "charges_of_unlike_sites_e": {"Fe1": 0.37, "Fe2": 0.57, "Fe3": 0.58}, "mean_basin_volumes_Å3": {"La": 18.4, "Fe": 10.1, "C": 10.5}}, "structure": {"cell": {"a": 4.944, "b": 10.214, "c": 10.258}, "sites": [["La", "8i", 0, 0, 0.349], ["Fe", "4a", 0, 0, 0], ["Fe", "8e", 0.25, 0.25, 0], ["Fe", "8f", 0.25, 0.25, 0.25], ["C", "16m", 0, 0.1586, 0.1323]], "relaxed_in": "r²SCAN", "starting_structure": "a calculated one from the Alexandria database"}, "ground_state": {"method": "r²SCAN", "program": "our DFT code", "energy_above_hull_meV_per_atom": 223, "magnetic_order": "ferrimagnetic"}, "run_times": {"this_property": ["Our DFT code, r²SCAN single point with Bader charges (11 atoms, 768 k-points, spin-polarised): 50 s on 16 vCPUs (Intel Xeon)."]}}